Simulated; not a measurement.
{"property": "binding of a point defect to a dislocation", "host": "ZnS", "host_structure": "zinc-blende", "dislocation": "30° Shockley partial", "burgers_vector": "1/6⟨112⟩, 2.20 Å long", "line": "⟨110⟩", "glide_plane": "{111}", "core": "Zn core", "form": "glide set, unreconstructed", "defect": "S vacancy", "series": ["Substitutes for S, and its vacancy, at the 30° Shockley partial (Zn core) in ZnS, by defect", "S vacancy at the dislocations of ZnS, by dislocation"], "definition": "The defect's energy in the perfect crystal less that at its best place found at the core, each over the same cell without it, so that a positive value means attraction. The defect is defined by the atoms added and removed, and may take any shape. The main value has the Fermi level at the middle of each method's own gap, and on each side the charge that HSE06 makes stable there, among those found. The cores' own bands keep their filling.", "cell": "A periodic cell of 576 atoms, 15.2 Å long along the line, has two straight dislocations of opposite sign, joined by a ribbon of intrinsic stacking fault. Each lies 18 Å from the nearest other, and the cell was strained to cancel its mean stress, except along the line. The two cores are chemically unlike, and can carry opposite charges, which shifts each one's electrostatic potential. One dislocation takes the defect.", "method": "Plane-wave PAW DFT in our DFT code, at 0 K, with no vibrations or spin–orbit coupling. Every run has a cutoff of 330 eV (the middle of its fade, and below the program's default for many elements) and Gaussian smearing of 0.01 eV. r²SCAN relaxed the structures, at its own lattice. The values in HSE06 and a dielectric-dependent r²SCAN hybrid (18.4% exact exchange, which is 1/ε∞ in r²SCAN) are single points on those. Each supercell's energy follows our DFT code's search for lower electronic states, magnetic ones included. The reference is a perfect supercell of 576 atoms with the same length along the line. Forces are under 0.02 eV/Å, at the k-point (¼, ¼, ¼). Charged cells have Kumagai and Oba's correction, with r²SCAN's static permittivity (a mean of 8.5), and the two cells are aligned by the potential at the atoms farthest from the cores. A charge counts only where our own test finds its carriers bound to the defect, and not spread through the cell or along a core. A carrier that only a hybrid's own relaxation would trap is missed.", "search": "At the core the learned potential PET-MAD made 57 relaxations, from unlike sites and from random leaps. At each charge of the main search another learned potential relaxed 37 starts. In 124 more in all, a neighbour had filled the vacancy. DFT relaxed 43 structures: the lowest of those and some sites picked for their strain or bonding, and at other charges its own lowest and some with a bond opened, and some for their likeness to the crystal's best. The perfect crystal was searched likewise, with 17 in DFT.", "known_errors": "This kind of calculation missed its small check against measurements. In Si, r²SCAN binds neutral O 44% and neutral B 90% more strongly than measured, and neutral Au 53% more weakly, though measurements average over sites. A weaker check of sites, mostly against images of nitride alloys, passed with 9 of 10: in eight cases in GaN, AlN and diamond (four from one experiment) r²SCAN puts the solute on the observed side of the core, as its size alone would, and in GaN it picks the dislocation that gathers more Al, but not the one that gathers more Mg. Binding energies in other hosts, and the charge levels, are unchecked. In 15 repeats, a cell with 1.8 times the atoms changed r²SCAN's binding by 0.025 eV (3%) on average, and by up to 0.08 eV (20%) for a charged dopant in GaAs. In 5, a longer line changed it by 0.016 eV (1%) on average. In 29 random cases, two searches from different seeds, one twice as wide and neither with exchanges of atoms, gave main values within 0.05 eV in 25. For a vacancy and an interstitial in SiC they differed by 0.6 and 0.7 eV (19 and 66%). In 6 cases the energy at some charge differed by over 0.1 eV, so the other charges and the levels are less sure. On 67 bindings in 14 semiconductors, r²SCAN in VASP differed by 0.024 eV (2%) on average, and at most by 0.18 eV (43%), for Cu in InP. That leaves out five in which VASP ended in another spin state, and those in which it gave no value. In 58 tests of r²SCAN, PBEsol and RPBE on small cells, these settings gave forces within 0.5% of those at 600 eV with the default cores.", "charge": {"at_the_core": 0, "in_the_perfect_crystal": 0}, "binding_energy_eV": {"r²SCAN": 0.81, "HSE06": 0.78, "dielectric-dependent r²SCAN hybrid": 0.81}, "by_charge": {"+2": {"r²SCAN at the core": "4 Zn + 2 S at 2.96–3.68 Å from the defect's middle, 0.0 μB, but not stable while the clean core is neutral, so the core itself may hold these carriers", "r²SCAN in the perfect crystal": "4 Zn at 2.93–2.94 Å from the defect's middle, 0.0 μB"}, "+1": {"r²SCAN at the core": "2 Zn at 2.14–2.22 Å from the defect's middle, 1.0 μB, but not stable while the clean core is neutral, so the core itself may hold these carriers", "r²SCAN in the perfect crystal": "4 Zn at 2.48–2.52 Å from the defect's middle, 1.0 μB"}, "0": {"r²SCAN at the core": "3 Zn at 1.48–1.99 Å from the defect's middle, 0.0 μB", "r²SCAN in the perfect crystal": "3 Zn at 1.82–1.83 Å from the defect's middle, 0.0 μB", "binding_eV": {"r²SCAN": 0.81, "HSE06": 0.78}}, "−1": {"r²SCAN at the core": "3 Zn at 1.54–2.35 Å from the defect's middle, 1.0 μB", "r²SCAN in the perfect crystal": "4 Zn at 1.85–1.86 Å from the defect's middle, 1.0 μB", "binding_eV": {"r²SCAN": 1.65}}, "−2": {"r²SCAN at the core": "3 Zn at 1.39–2.29 Å from the defect's middle, 0.0 μB", "r²SCAN in the perfect crystal": "4 Zn at 1.84–1.89 Å from the defect's middle, 0.0 μB", "binding_eV": {"r²SCAN": 2.89, "HSE06": 2.98}}, "−3": {"r²SCAN at the core": "4 Zn at 0.97–2.52 Å from the defect's middle, 1.0 μB, but not stable while the clean core is neutral, so the core itself may hold these carriers", "r²SCAN in the perfect crystal": "not calculated"}}, "charge_levels": {"about": "Transitions between the charges that count, in eV above the perfect crystal's valence edge, so with no shallow, hydrogen-like ones. HSE06 has only the charges that r²SCAN makes stable, or nearly so, in or near its gap, at the core or in the crystal. The core's are given only within the window in which the clean core stays neutral, as judged by the clean array's bands and by opening or forming a bond to trap two carriers, with like trials of one.", "r²SCAN": {"crystal's_gap": 2.71, "in_the_perfect_crystal": {"+2/0": 1.17, "0/−1": 2.52, "−1/−2": 2.56}, "window": [0.99, 1.88], "at_the_core": {"0/−2": 1.5}, "binding_eV_with_the_Fermi_level_at_the_window's_ends": [0.45]}, "HSE06": {"crystal's_gap": 3.38, "in_the_perfect_crystal": {"+2/0": 1.62, "0/−1": 3.11, "−1/−2": 3.16}, "window": [1.05, 2.42], "at_the_core": {"0/−2": 2.03}, "binding_eV_with_the_Fermi_level_at_the_window's_ends": [-0.36]}}, "by_place": {"about": "r²SCAN's binding at each unlike place that it relaxed, with the charge 0 there and in the perfect crystal.", "columns": ["x from the core's middle (Å)", "y", "the clean site's volume (% over the crystal's)", "nearest atoms", "binding (eV)"], "rows": [[0.0, 2.3, -1.8, "3 Zn at 1.48–1.99 Å from the defect's middle", 0.81], [-1.8, -0.8, 2.4, "2 Zn at 1.44–1.85 Å from the defect's middle", 0.49], [-1.8, -0.9, 2.4, "3 Zn at 1.48–2.31 Å from the defect's middle", 0.46], [3.3, 2.2, 0.2, "3 Zn at 1.74–2.02 Å from the defect's middle", 0.36], [-1.9, -0.8, 2.4, "3 Zn at 1.49–2.50 Å from the defect's middle", 0.23], [-0.5, -3.9, 3.9, "3 Zn at 1.68–2.25 Å from the defect's middle", 0.09], [-8.8, 8.4, 0.1, "3 Zn at 1.81–1.83 Å from the defect's middle", 0.01, "between the dislocations"], [2.9, -4.0, 0.2, "3 Zn at 1.70–2.53 Å from the defect's middle", 0.01]]}, "structures_in_r²SCAN": {"about": "Of the main states. Atoms are given in Å from the middle of the defect, with z along the line, and at the core y normal to {111}. The crystal's nearest neighbours are 2.33 Å apart.", "clean_core": {"period_ang": 3.81, "in_7.62_ang_of_line": {"rings_of_3_4_5_or_7_atoms": {}, "atoms_without_their_four_usual_neighbours": {"Zn bonded to 3 S": 2}}, "shortest_and_longest_bonds_ang": {"Zn–S": [2.24, 2.41]}, "least_and_greatest_bond_angle_deg": [95, 126]}, "at_the_core": {"ang_from_the_core's_middle": 2.3, "side": "the extra half-plane's (compressed)", "clean_site's_Voronoi_volume_percent_over_the_crystal's": -1.8, "clean_site's_neighbours": {"Zn": 4}, "nearest_atoms": "3 Zn at 1.48–1.99 Å from the defect's middle", "ang_off_its_site": 0.04, "host_atoms_that_moved_over_0.3_bonds": 1, "moment_added_to_the_cell_muB": 0.0, "atoms": ["Zn 0.09 -1.46 -0.26", "Zn -0.79 0.62 -1.59", "Zn 1.86 0.61 -0.37", "Zn -1.37 0.96 2.33", "S 3.07 -0.09 1.54", "S -1.68 -2.98 0.50", "S -3.07 -0.06 -1.61", "S 2.13 2.93 -0.18", "S 1.79 -3.10 -0.58", "S -1.06 2.94 -1.85", "S 0.02 0.02 -3.78", "S -1.11 3.12 1.91", "S 0.01 0.00 3.83", "S 3.21 -0.11 -2.18", "S -3.32 -0.10 2.15", "Zn -3.01 -2.37 -1.38", "Zn 3.03 -2.42 1.32"]}, "in_the_perfect_crystal": {"nearest_atoms": "3 Zn at 1.82–1.83 Å from the defect's middle", "ang_off_its_site": 0.0, "host_atoms_that_moved_over_0.3_bonds": 0, "moment_added_to_the_cell_muB": 0.0, "relaxation_volume_from_the_cell's_pressure_ang3": -19.7, "atoms": ["Zn -0.76 0.54 1.56", "Zn 0.07 -1.82 0.12", "Zn 1.74 0.54 0.12", "Zn -1.28 0.90 -2.23", "S -1.06 2.96 1.84", "S -3.14 0.01 1.84", "S 1.04 -2.99 -1.80", "S 3.17 0.01 -1.80", "S -2.08 -2.99 0.00", "S 2.13 2.96 0.01", "S 0.02 -0.01 3.75", "S 1.09 -3.06 1.90", "S 3.25 -0.01 1.90", "S -1.10 3.14 -1.92", "S -3.32 -0.01 -1.92", "S 0.01 0.00 -3.85"]}}, "run_times": ["r²SCAN relaxation of the host alone in the dipole's cell, with a search for lower electronic states, in our DFT code (576 atoms): 43 s on one H100.", "a search of a defect's sites and shapes, with the learned potential PET-MAD, 2 runs (576 atoms): 246 to 470 s each on 16 vCPUs (AMD EPYC 9755).", "r²SCAN relaxation of the defect in the dipole's cell, with a search for lower electronic states, in our DFT code, 43 runs (575 atoms): 38 to 390 s each on one H100.", "relaxations with a learned potential, and not DFT, 18 runs (575 atoms): 4 to 15 s each on one shared H100.", "HSE06 single point of the defect in the dipole's cell, with a search for lower electronic states, in our DFT code, 4 runs (575 atoms): 88 to 96 s each on one H100.", "HSE06 single point of the host alone in the dipole's cell, with a search for lower electronic states, in our DFT code (576 atoms): 93 s on one H100.", "r²SCAN relaxation of carriers that the clean core traps, in the dipole's cell, with a search for lower electronic states, in our DFT code, 6 runs (576 atoms): 62 to 359 s each on one H100.", "HSE06 single point of carriers that the clean core traps, in the dipole's cell, with a search for lower electronic states, in our DFT code, 3 runs (576 atoms): 88 to 90 s each on one H100.", "r²SCAN relaxation of the host after the guest has left, in the dipole's cell, with a search for lower electronic states, in our DFT code, 2 runs (576 atoms): 47 to 63 s each on one H100.", "dielectric-dependent r²SCAN hybrid single point of the defect in the dipole's cell, with a search for lower electronic states, in our DFT code (575 atoms): 124 s on one H100.", "dielectric-dependent r²SCAN hybrid single point of the host alone in the dipole's cell, with a search for lower electronic states, in our DFT code (576 atoms): 127 s on one H100.", "r²SCAN relaxation of the host alone in the perfect supercell, with a search for lower electronic states, in our DFT code (576 atoms): 36 s on one H100.", "r²SCAN relaxation of the defect in the perfect supercell, with a search for lower electronic states, in our DFT code, 17 runs (575 atoms): 42 to 146 s each on one H100.", "HSE06 single point of the defect in the perfect supercell, with a search for lower electronic states, in our DFT code, 4 runs (575 atoms): 86 to 91 s each on one H100.", "HSE06 single point of the host alone in the perfect supercell, with a search for lower electronic states, in our DFT code (576 atoms): 92 s on one H100.", "dielectric-dependent r²SCAN hybrid single point of the defect in the perfect supercell, with a search for lower electronic states, in our DFT code (575 atoms): 136 s on one H100.", "dielectric-dependent r²SCAN hybrid single point of the host alone in the perfect supercell, with a search for lower electronic states, in our DFT code (576 atoms): 130 s on one H100."]}